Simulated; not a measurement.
{"formula": "KLiAl2Cl8", "space_group": "R-3", "property": "electric field gradients and quadrupole couplings", "method": {"name": "r²SCAN+rVV10", "program": "dft", "known_error": "In our tests on 74 crystals, 83 quadrupole couplings of various elements lay typically 10% from the measured ones, and within 25% four times in five, though small ones can be far off."}, "notes": ["The gradients are for atoms at rest. Vzz is the tensor's principal value of largest size. A coupling is the size of eQVzz/h, for the isotope's tabulated quadrupole moment Q (Stone, IAEA, INDC(NDS)-0833, 2021). A site's number counts its element's sites in the structure's order.", "The remaining notes are on the crystal's structure and ground state.", "The gap of a halide in r²SCAN+rVV10 is typically 25 to 35% too narrow, by our tests."], "structure": {"cell": {"a": 6.192, "c": 26.499}, "sites": [["K", "3a", 0, 0, 0], ["Li", "3b", 0, 0, 0.5], ["Al", "6c", 0, 0, 0.2481], ["Cl", "6c", 0, 0, 0.329], ["Cl", "18f", -0.0049, 0.3286, 0.224]], "relaxed_in": "r²SCAN+rVV10", "starting_structure": "a calculated one from the Alexandria database"}, "values": {"sites": {"K": {"Vzz_1e21_V_per_m2": 0.039, "asymmetry": 0.0, "isotope": "39K", "quadrupole_coupling_size_MHz": 0.057, "highest_NQR_line_MHz": 0.029}, "Li": {"Vzz_1e21_V_per_m2": -0.01, "asymmetry": 0.0, "isotope": "7Li", "quadrupole_coupling_size_MHz": 0.0099, "highest_NQR_line_MHz": 0.005}, "Al": {"Vzz_1e21_V_per_m2": 0.069, "asymmetry": 0.0, "isotope": "27Al", "quadrupole_coupling_size_MHz": 0.244, "highest_NQR_line_MHz": 0.073}, "Cl1": {"Vzz_1e21_V_per_m2": 10.6, "asymmetry": 0.0, "Vzz_axis": "along c (towards a neighbouring Al)", "isotope": "35Cl", "quadrupole_coupling_size_MHz": 20.9, "highest_NQR_line_MHz": 10.4}, "Cl2": {"Vzz_1e21_V_per_m2": 11.7, "asymmetry": 0.38, "Vzz_axis": "towards a neighbouring Al", "isotope": "35Cl", "quadrupole_coupling_size_MHz": 23.2, "highest_NQR_line_MHz": 11.9}}}, "ground_state": {"method": "r²SCAN+rVV10", "program": "dft", "energy_above_hull_meV_per_atom": 6, "magnetic_order": "none"}, "notes_on_the_results": {"notes": ["By Löwdin's projections, Cl1's p orbital along the axis of Vzz holds 1.70 electrons, and the two across it 1.91 each on average; Cl2's p orbital along the axis of Vzz holds 1.70 electrons, and the two across it 1.91 each on average. These counts move charge from anions to cations, so they compare only between sites with like neighbours, and to about 0.03 electron. In our tests such counts followed large changes of a gradient, but not always those of about 10%."]}, "run_times": {"this_property": ["r²SCAN+rVV10 single point with electric field gradients (12 atoms, 196 k-points): 10 s on 16 vCPUs (Intel Xeon).", "r²SCAN+rVV10 single point (12 atoms, 196 k-points): 11 s on 16 vCPUs (Intel Xeon).", "Together these used 5.6 vCPU-minutes."]}}